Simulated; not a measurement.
{"formula": "ZnSe", "space_group": "P6_3mc", "property": "point defect", "of": {"defect": "As on Se's site"}, "method": {"name": "r²SCAN supercell at one k-point, searched from several starting structures in PBEsol, corrected for its size, and set against HSE06's band edges", "program": "VASP 6.6.1, with our DFT code for the band edges and the permittivity, and pydefect 0.10.1 for the correction", "known_error": "Twenty-four acceptors' levels were 0.26 eV from measured ones on average, and mostly too deep, and localised holes were up to 0.8 eV too deep; formation energies were 0.5 eV off for Schottky and Frenkel pairs, nearly all in halides, and a like calculation of neutral oxygen vacancies was 0.8 eV off."}, "notes": ["Charges from +3 to −1 were calculated, in a supercell of 48 atoms whose images lie 10.4 Å apart. There, at one mean-value k-point, away from Γ, VASP relaxed 16 defect structures with PBEsol, and then, with r²SCAN, the best at each charge that the defect held. A relaxation stops, often at its first step in the second functional, once it is predicted to gain under 4 meV more in the first or 8 meV in the second, and that gain is counted. One that runs out of steps may have up to 50 meV left. The size correction (after Kumagai and Oba) uses a static permittivity of 9.1 to 9.6 by axis.", "The remaining notes are on the crystal's structure and ground state.", "The gap in r²SCAN is typically 20 to 30% too narrow, by our tests."], "caution": "Some of these results are doubtful; see the notes after them.", "values": {"host_band_gap_eV": 2.46, "stable_charges": [0, -1], "further_charges_may_be_stable": true, "transition_levels": [{"charges": "0/-1", "above_valence_band_eV": 0.7, "below_conduction_band_eV": 1.75}], "formation_energy_with_fermi_level_at_valence_band_top_eV": {"+3": 1.64, "+1": 1.08, "0": 0.99, "-1": 1.69}, "formation_energy_with_fermi_level_in_mid_gap_eV": 0.47, "growth_for_these_energies": {"favours_the_defect": "most", "chemical_potentials_from_elements_at_0_K_eV": {"As": -0.23, "Se": -1.48}, "in_equilibrium_with": ["solid Zn₃As₂ from the Materials Project", "solid ZnAs₂ from the Materials Project"]}, "unpaired_electrons": {"0": 1, "-1": 0}}, "measured": ["Measured on ZnSe (F-43m): defect level above the valence band 0.11 eV (for As, acceptor).", "Measured on ZnSe (F-43m): defect level above the valence band 0.7 eV (for As, acceptor, on Se site).", "Measured on ZnSe (F-43m): defect level above the valence band 110 meV (for As, acceptor).", "Measured on ZnSe (F-43m): defect level above the valence band 105 meV, or 0.105 eV (for As, acceptor, Se site, approximate)."], "structure": {"cell": {"a": 4, "c": 6.57}, "sites": [["Zn", "2b", "1/3", "2/3", 0], ["Se", "2b", "1/3", "2/3", 0.374]], "relaxed_in": "r²SCAN", "starting_structure": "a measured one from the Crystallography Open Database"}, "ground_state": {"method": "r²SCAN", "program": "our DFT code", "energy_above_hull_meV_per_atom": 0, "magnetic_order": "none"}, "notes_on_the_results": {"notes": ["Aligned by the mean electrostatic potential, HSE06's valence-band top lies 0.33 eV below r²SCAN's, and its conduction-band bottom 0.21 eV above r²SCAN's, whose gap is 1.92 eV with the supercell's settings. Unless it is said below, a deep level stays put while those edges move, so its depth changes by that edge's shift.", "At the level (0/−1) the hole is localised on a single As (one with 4 Zn neighbours), though it is at the point of spreading. Its energy is taken from the orbital that it empties, in the distorted cell with that orbital filled, since r²SCAN would spread it out, and moves with the valence-band top from r²SCAN to HSE06. In our tests holes that spread this far over their neighbours came out 0.2 to 0.3 eV too deep in a cell of the usual size. It isn't known whether the defect can turn positive, since no starting structure put a second hole into the first one's distortion.", "At a charge of −1, it has 4 Zn at 2.36 Å, where Se had 4 Zn at 2.45 Å. At a charge of 0 the defect has the localised hole. 31% of its orbital is on one As, with 12% on one Zn nearby. The As's 4 bonds to Zn, of 2.36 Å, lengthen by between 0.01 and 0.17 Å.", "At a charge of +1 it or the atoms near it can rearrange, but the best such structure that was found misses being stable by 0.09 eV where it comes nearest: it has 3 Zn at 2.37 to 2.41 Å and 1 Se at 2.56 Å, where Se had 4 Zn at 2.45 Å (of which 1 Zn is now 3.50 Å away), and lies 0.7 Å off the site, and one Se atom has moved 0.8 Å towards the defect's site.", "The following capture's numbers are only for information, and aren't settled, since the carrier is loosely trapped, and in GaN such a one's emission came out 0.8 eV too low. At a charge of 0 the defect can capture an electron from the conduction-band bottom, which frees 1.75 eV. The atoms then move, by 2.3 amu^½ Å in mass-weighted distance, and give 0.29 eV to phonons, so the emission peaks at 1.46 eV. Of that relaxation, 0.09 eV is the correction for the cell's size, mostly for the ions' polarisation beyond it. The motion and its forces are only those within the cell. By the forces that set off that motion, the phonons' mean energy is 24 meV, and so the Huang–Rhys factor is 12. That makes the band 0.20 eV wide at half its height in the cold, and 0.30 eV at 300 K. The two states' parabolas cross 1.8 eV up, which is the classical barrier to capture without light. Any error in HSE06's gap passes into these energies.", "These numbers aren't settled, and are only for information. With the Fermi level at the valence-band top, the formation energy came out at 1.26 eV at a charge of +2.", "With the Fermi level less than 0.76 eV below the conduction-band bottom its energy is below zero, so it would form until it had pushed the Fermi level back.", "Only the nearest neighbours are listed, so longer bonds may be left out. HSE06 often makes so wide a gap too narrow, by a few tenths of an eV or, in the widest, by over 2 eV, so levels may lie further from one edge or both than is given, and one just inside the true gap may be missed. The edges' error also passes into the formation energies of charged states, and of those with a shallow or localised carrier.", "Another form of this crystal is 4 meV per atom lower, so this one may be unstable to a distortion that this supercell can't hold."]}, "run_times": {"this_property": ["Our DFT code, r²SCAN single point (4 atoms, 144 k-points): 6 s on 4 vCPUs (AMD EPYC).", "Our DFT code, HSE06 single point (4 atoms, 144 k-points): 9 s on 16 vCPUs (AMD EPYC).", "Our DFT code, r²SCAN single point with band energies (4 atoms, 245 k-points, bands at 4 k-points): 7 s on 4 vCPUs (AMD EPYC).", "Our DFT code, r²SCAN DFPT Γ-point phonons, permittivity and Born charges with their ground state (4 atoms, 196 k-points, further k-points of its own for the field's response): 37 s on 4 vCPUs (AMD EPYC).", "pydefect, finite-size charge corrections, 21 runs: 2 to 3 s each on 4 vCPUs, summing to 47 s.", "Its runs, timed or not, include those on the perfect crystal, and any on an element, but not those behind its hull of competing phases."]}}